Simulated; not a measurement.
{"formula": "WRh2Ir", "space_group": "Cmcm", "property": "plasma frequency and Fermi velocity", "method": {"name": "r²SCAN", "program": "The DFT code and BoltzTraP2 26.3.1", "known_error": "In our tests on 28 metals, its plasma frequencies missed the measured ones by 13% in the median and were mostly too high, most of all in the magnets Fe and FeSn, at 1.7 and 2.6 times the measured."}, "notes": ["BoltzTraP2 interpolated the bands from 806 irreducible k-points. The sums over the Fermi surface are at 300 K, without spin–orbit coupling. The plasma frequency is Drude's, unscreened. All electrons are taken to have one mean free path λ, which isn't calculated. Correlations that make electrons heavier are left out."], "values": {"plasma_frequency_eV": 4.74, "rms_fermi_velocity_1e5_m_per_s": 4.27, "resistivity_times_mean_free_path_1e-16_ohm_m2": 10.2, "lowest_plasma_frequency_eV": 4.17, "highest_plasma_frequency_eV": 5.25, "resistivity_times_mean_free_path_along_best_axis_1e-16_ohm_m2": 8.25, "resistivity_times_mean_free_path_along_worst_axis_1e-16_ohm_m2": 13.3}, "structure": {"cell": {"a": 5.467, "b": 9.51, "c": 4.362}, "sites": [["W", "4c", 0, 0.1685, 0.25], ["Rh", "8g", 0.2493, 0.9182, 0.25], ["Ir", "4c", 0, 0.6669, 0.25]], "relaxed_in": "r²SCAN", "starting_structure": "a calculated one from the Open Quantum Materials Database"}, "ground_state": {"method": "r²SCAN", "program": "dft", "energy_above_hull_meV_per_atom": 3, "magnetic_order": "none"}, "notes_on_the_results": {"notes": ["The plasma frequency is 5.25 eV along c, 4.73 along a and 4.17 along b, with a root mean square of 4.74. On their own k-mesh, these sums have 0.67 states per eV and atom at the Fermi level.", "The resistivity times λ is 8.25 × 10⁻¹⁶ Ω m² along c, 10.2 along a and 13.3 along b, with a harmonic mean of 10.2."]}, "run_times": {"this_property": ["r²SCAN single point with band energies (8 atoms, 441 k-points, bands at 125 k-points): 20 s on 4 vCPUs (Intel Xeon).", "r²SCAN single point with band energies, 4 runs (8 atoms, 441 k-points): from 5 s (bands at 301 k-points) to 24 s (bands at 806 k-points) on 16 vCPUs, summing to 50 s.", "BoltzTraP2, band interpolation and Boltzmann transport, 3 runs (8 atoms, 9 bands): from 8 s (125 irreducible k-points) to 11 s (806 irreducible k-points) on 4 vCPUs (AMD EPYC), summing to 27 s.", "Together these used 16 vCPU-minutes."]}}